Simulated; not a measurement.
{"material": "amorphous Zn₅₁Sn₄₉ oxide", "nominal_atomic_percent": {"O": 59.84, "Sn": 19.68, "Zn": 20.48}, "how_its_cells_were_made": "The learned potential PET-MAD-S 1.6 cooled 6 melts of about 102 atoms (starting temperature 3200 to 3700 K) at 70 to 82 K/ps, with its pressure corrected to DFT's, to 45% of their starting temperature, and then to 300 K in a few ps. VASP, in r²SCAN+rVV10 without spin, then relaxed each glass's atoms and volume at 0 K. Springs kept the hot anions from pairing. So fast a quench leaves more disorder than a real glass has, and the composition may really crystallise or unmix.", "cell": "Number 5 of 6. One cell's values scatter about the glass's.", "atoms_in_the_cell": {"O": 61, "Sn": 20, "Zn": 21}, "structure": {"method": "A learned potential's quench, last relaxed in r²SCAN+rVV10 by our DFT code.", "cubic_cell_side_angstrom": 10.849, "positions_angstrom": {"O": [[2.68, 4.05, 6.19], [4.51, 6.74, 3.58], [5.23, 4.5, 4.39], [10.71, 5.49, 1.9], [8.29, 0.29, 10.81], [3.84, 1.27, 8.41], [3.58, 7.01, 9.61], [7.25, 2.3, 4.6], [3.35, 10.57, 3.03], [0.52, 10.41, 1.77], [4.34, 1.17, 5.66], [8.05, 4.69, 6.05], [1.52, 1.61, 4.57], [6.44, 5.59, 9.16], [4.11, 9.26, 5.15], [6.89, 2.74, 9.98], [10.0, 3.72, 4.03], [5.83, 5.02, 0.9], [10.02, 1.56, 9.24], [9.96, 1.59, 1.92], [2.28, 7.3, 5.71], [0.4, 7.58, 0.2], [8.55, 9.41, 4.31], [6.29, 8.54, 10.51], [5.63, 0.5, 0.59], [8.41, 6.44, 10.84], [7.97, 2.17, 7.31], [1.8, 10.67, 6.88], [9.02, 7.43, 8.14], [2.49, 7.93, 2.06], [7.34, 0.41, 2.52], [8.82, 4.39, 8.94], [1.74, 2.65, 8.87], [8.38, 3.68, 1.36], [1.97, 5.14, 3.89], [5.39, 3.27, 7.17], [6.59, 8.41, 7.8], [10.26, 8.9, 6.33], [9.5, 0.97, 5.16], [4.72, 6.19, 6.53], [0.15, 3.54, 10.77], [10.6, 7.78, 3.13], [5.9, 8.9, 2.49], [10.63, 3.35, 6.72], [8.7, 8.87, 1.52], [4.05, 3.78, 9.63], [4.17, 9.36, 7.83], [1.11, 9.71, 4.47], [6.21, 0.48, 8.79], [3.48, 1.89, 0.4], [6.77, 10.4, 6.05], [1.24, 8.03, 8.45], [2.38, 5.31, 0.39], [3.34, 9.8, 0.07], [1.5, 2.95, 2.03], [0.74, 10.32, 9.92], [8.88, 10.08, 8.07], [10.31, 6.22, 5.59], [7.07, 7.47, 5.44], [0.64, 5.27, 8.55], [8.0, 6.29, 2.92]], "Sn": [[5.11, 1.83, 10.01], [8.18, 0.93, 8.84], [6.99, 9.88, 1.02], [1.57, 9.17, 0.65], [4.03, 8.62, 3.2], [0.5, 7.79, 4.98], [8.97, 2.87, 5.67], [9.48, 7.01, 1.59], [3.48, 5.65, 5.07], [7.38, 7.36, 9.29], [3.47, 3.25, 7.76], [7.69, 0.37, 4.45], [5.15, 0.11, 7.16], [10.61, 3.41, 8.77], [7.53, 4.59, 10.66], [10.36, 3.56, 1.94], [1.62, 6.54, 9.71], [8.21, 8.77, 6.58], [2.74, 0.07, 4.97], [2.16, 3.33, 0.12]], "Zn": [[7.27, 8.01, 3.59], [1.77, 6.05, 2.21], [6.38, 5.59, 5.73], [2.47, 8.67, 7.15], [5.79, 5.4, 2.73], [10.51, 9.1, 8.54], [10.32, 0.59, 0.18], [4.46, 8.77, 9.71], [1.87, 0.56, 8.73], [7.99, 1.8, 1.4], [9.93, 5.86, 7.43], [5.49, 2.8, 5.25], [7.11, 3.9, 7.88], [10.01, 9.65, 2.95], [4.63, 5.58, 10.32], [3.91, 0.33, 1.4], [0.05, 10.77, 5.89], [1.1, 3.59, 4.97], [5.17, 8.04, 6.45], [0.95, 1.18, 2.79], [9.05, 5.52, 4.35]]}}, "density": {"method": "The volume that VASP's r²SCAN+rVV10 gave after the learned potential's quench.", "known_error": "It was 4% from the measured density (root mean square) in 45 oxide glasses and dense films.", "g_per_cm3": 6.14}, "thermal_conductivity": {"method": "Calculated by the harmonic theory of Allen and Feldman, in r²SCAN+rVV10 without spin, by our plane-wave PAW DFT code. That relaxed the cell's atoms again at its volume, to 0.003 eV/Å, and found its force constants by perturbation theory, at 500 eV and Γ. They were interpolated to 4×4×4 wavevectors, with the long-ranged forces of the Born charges. A mode's diffusivity sums its couplings to the others by the heat flux, and we gave that sum's delta function a Gaussian's standard deviation of 0.95 meV, which is four spacings of the lower half of the modes. The modes have Bose–Einstein statistics, and the structure is frozen at every temperature. Anharmonicity, the long free paths of sound waves, any electrons' heat and a film's interfaces are left out.", "known_error": "It usually reads low, and it failed its check on films. For about 55 bulk oxide glasses at room temperature, it gave a median 0.8 of the measured value, and 0.65 to 1.1 for eight in ten. About a quarter of those were measured as diffusivities, which we multiplied by our own heat capacities. For 19 oxide and nitride films the median was 0.8 too, but that range was 0.5 to 1.6, and it predicted the changes between one laboratory's films no better than assuming none. In–Zn and In–Ga–Zn oxides read 0.45 to 0.75, and no oxide of Hf or Zr could be checked. Other temperatures are nearly unchecked, and the cold values can be much lower still, as Si₃N₄'s was at 100 K.", "at_300_k_w_per_m_k": 0.835, "along_x_y_and_z_at_300_k_w_per_m_k": [0.863, 0.829, 0.812], "by_temperature_w_per_m_k": {"100 K": 0.478, "150 K": 0.624, "200 K": 0.721, "250 K": 0.788, "300 K": 0.835, "400 K": 0.892, "500 K": 0.923, "600 K": 0.942}}, "dielectric_response": {"method": "Perturbation theory in r²SCAN+rVV10 by our DFT code, on a shifted 2×2×2 mesh, with the ions' part from the harmonic modes at Γ. One soft mode can dominate that part in a cell.", "known_error": "These weren't themselves checked against measurements. In 356 oxide cells both constants were a median 2% above those of a method in VASP, whose static constant erred by about 25% against measured oxides. That one was 1.6 to 1.8 times too high for five of nine films with much La or Zr, and only 0.4 to 0.6 of the four highest measured constants, those of Nb₂O₅, SrTa₂O₆, LaLuO₃ and a bismuth borate.", "electronic_dielectric_constant": 4.21, "static_dielectric_constant": 15.9, "mean_born_charges_e": {"O": -2.06, "Sn": 3.98, "Zn": 2.2}}, "run_times": ["r²SCAN+rVV10 relaxation, perturbation theory with a field and Allen–Feldman sums in our DFT code (102 atoms): 612 s on 16 vCPUs (AMD EPYC)."]}